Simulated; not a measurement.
{"formula": "Sm3AgSiS7", "space_group": "P6_3", "property": "phonon spectrum", "method": {"name": "harmonic phonons by finite displacements in r²SCAN", "program": "Our DFT code for the forces and phonopy 4.13 for the interpolation, with our own scripts for the force constants and sums", "known_error": "In our tests of r²SCAN on insulators without moments, the highest optical frequency at Γ, without any longitudinal shift, was typically 1.3% from the measured one (91 crystals) and the entropy at 298 K 1.2% (62), with nine in ten within about 6 and 4%, but one soft polar mode was 30% too low."}, "notes": ["The force constants are from frozen waves at 4 distinct wavevectors, on a superlattice that is at least 11 Å across.", "The LO–TO splitting is from Born charges and ε∞ found by perturbation theory in our DFT code with r²SCAN.", "The optical frequencies at Γ are without the shift of the longitudinal modes.", "The sums over the modes are given whether or not the crystal survives to each temperature, and leave out anharmonicity and thermal expansion.", "The sums also lack the part of the 4f electrons that are held in the core.", "An instability between the calculated wavevectors could be missed, as could a weak one to a uniform strain.", "The Debye temperature is that of a Debye spectrum with the same mean frequency, and can lie far from the usual one, which rests on the sound waves.", "The dispersion's lines are in the reciprocal axes of the conventional cell, and run from Γ up to the wave that doubles the primitive cell. A point with * is interpolated, which is least sure for the lowest branches, and can make a real mode imaginary. At ζ = 0 the longitudinal modes have their shift for that direction.", "Our tests of these vibrations against measurement had no crystal with a partly filled 4f shell in the core.", "The remaining notes are on the crystal's structure and ground state.", "Sm is calculated as trivalent, with its 4f electrons held in the core, so their moment and levels are left out. Its PAW file is pslibrary's, regenerated with an added f projector that was set by agreement with VASP.", "Sm's empty 4f level may really lie below the conduction band, and narrow the gap.", "r²SCAN puts Cu's and Ag's filled d levels too high, so such a compound's gap is typically 0.6 to 1.1 eV too narrow, and can close."], "structure": {"cell": {"a": 10.209, "c": 5.711}, "sites": [["Ag", "2a", 0, 0, 0], ["Sm", "6c", 0.1243, 0.36, 0.4537], ["Si", "2b", "1/3", "2/3", 0.8632], ["S", "2b", "1/3", "2/3", 0.231], ["S", "6c", 0.093, 0.2697, 0.9703], ["S", "6c", 0.1139, 0.5898, 0.7167]], "relaxed_in": "r²SCAN", "starting_structure": "a calculated one from the Materials Project"}, "values": {"has_imaginary_modes": false, "highest_frequency_cm-1": 569, "optical_frequencies_at_gamma_cm-1": [35, 53, 75, 75, 78, 78, 85, 85, 85, 89, 89, 89, 93, 93, 103, 103, 115, 115, 121, 134, 137, 137, 139, 147, 147, 148, 165, 167, 170, 170, 180, 180, 194, 194, 196, 200, 208, 208, 210, 210, 224, 224, 231, 233, 233, 234, 238, 238, 251, 278, 278, 288, 289, 289, 290, 305, 310, 316, 316, 319, 319, 394, 396, 494, 494, 511, 511, 550, 555], "highest_longitudinal_frequency_at_gamma_cm-1": 569, "frequencies_at_zone_boundary_cm-1": {"M": [31, 42, 48, 51, 54, 72, 74, 76, 78, 79, 81, 82, 83, 90, 91, 93, 94, 98, 103, 104, 117, 125, 126, 135, 138, 141, 147, 154, 155, 162, 165, 176, 182, 183, 184, 184, 190, 199, 202, 203, 209, 213, 219, 222, 225, 225, 231, 233, 240, 246, 251, 257, 273, 276, 287, 294, 295, 297, 308, 309, 314, 317, 317, 320, 395, 395, 494, 505, 512, 515, 552, 553], "A": [61, 61, 67, 67, 75, 75, 76, 76, 78, 78, 95, 95, 99, 99, 100, 100, 100, 100, 113, 113, 113, 113, 124, 124, 133, 133, 139, 139, 171, 171, 175, 175, 177, 177, 180, 180, 196, 196, 202, 202, 227, 227, 230, 230, 232, 232, 245, 245, 246, 246, 248, 248, 286, 286, 287, 287, 288, 288, 301, 301, 313, 313, 316, 316, 400, 400, 504, 504, 504, 504, 567, 567], "L": [66, 66, 69, 69, 74, 74, 79, 79, 81, 81, 84, 84, 99, 99, 100, 100, 105, 105, 109, 109, 117, 117, 125, 125, 134, 134, 137, 137, 165, 165, 173, 173, 177, 177, 189, 189, 196, 196, 205, 205, 221, 221, 228, 228, 231, 231, 243, 243, 249, 249, 253, 253, 278, 278, 285, 285, 290, 290, 305, 305, 313, 313, 317, 317, 400, 400, 504, 504, 505, 505, 565, 565]}, "dispersion_cm-1": {"(ζ, 0, 0)": {"ζ = 0": [0, 0, 0, 35, 53, 75, 76, 78, 78, 85, 85, 85, 89, 89, 90, 93, 93, 103, 103, 115, 115, 121, 134, 137, 139, 147, 147, 148, 153, 165, 167, 170, 177, 180, 180, 194, 196, 197, 200, 208, 210, 210, 219, 224, 224, 231, 233, 233, 234, 238, 251, 261, 278, 278, 288, 289, 290, 299, 305, 310, 316, 316, 319, 320, 394, 395, 494, 511, 511, 511, 550, 555], "ζ = 1/4*": [24, 26, 36, 45, 53, 69, 74, 78, 78, 79, 83, 84, 86, 90, 91, 94, 95, 100, 101, 113, 117, 121, 131, 136, 139, 143, 147, 149, 156, 162, 165, 175, 178, 182, 182, 190, 193, 198, 200, 205, 210, 213, 218, 224, 225, 227, 231, 233, 239, 241, 251, 260, 275, 277, 287, 291, 293, 299, 305, 311, 315, 317, 318, 319, 394, 395, 494, 507, 512, 514, 551, 554], "ζ = 1/2": [31, 42, 48, 51, 54, 72, 74, 76, 78, 79, 81, 82, 83, 90, 91, 93, 94, 98, 103, 104, 117, 125, 126, 135, 138, 141, 147, 154, 155, 162, 165, 176, 182, 183, 184, 184, 190, 199, 202, 203, 209, 213, 219, 222, 225, 225, 231, 233, 240, 246, 251, 257, 273, 276, 287, 294, 295, 297, 308, 309, 314, 317, 317, 320, 395, 395, 494, 505, 512, 515, 552, 553]}, "(ζ, ζ, 0)": {"ζ = 0": [0, 0, 0, 35, 53, 75, 76, 78, 78, 85, 85, 85, 89, 89, 90, 93, 93, 103, 103, 115, 115, 121, 134, 137, 139, 147, 147, 148, 153, 165, 167, 170, 177, 180, 180, 194, 196, 197, 200, 208, 210, 210, 219, 224, 224, 231, 233, 233, 234, 238, 251, 261, 278, 278, 288, 289, 290, 299, 305, 310, 316, 316, 319, 320, 394, 395, 494, 511, 511, 511, 550, 555], "ζ = 1/3*": [31, 50, 56, 56, 58, 58, 59, 78, 78, 82, 82, 86, 89, 89, 92, 94, 94, 97, 102, 102, 114, 125, 125, 134, 139, 143, 143, 155, 159, 159, 164, 180, 180, 183, 186, 186, 186, 200, 203, 203, 208, 213, 213, 225, 227, 227, 233, 233, 233, 248, 254, 254, 272, 282, 282, 295, 295, 300, 310, 310, 311, 316, 319, 319, 395, 395, 494, 508, 508, 516, 553, 553], "ζ = 1/2": [31, 42, 48, 51, 54, 72, 74, 76, 78, 79, 81, 82, 83, 90, 91, 93, 94, 98, 103, 104, 117, 125, 126, 135, 138, 141, 147, 154, 155, 162, 165, 176, 182, 183, 184, 184, 190, 199, 202, 203, 209, 213, 219, 222, 225, 225, 231, 233, 240, 246, 251, 257, 273, 276, 287, 294, 295, 297, 308, 309, 314, 317, 317, 320, 395, 395, 494, 505, 512, 515, 552, 553]}, "(0, 0, ζ)": {"ζ = 0": [0, 0, 0, 36, 54, 75, 75, 78, 78, 85, 85, 85, 89, 89, 89, 93, 93, 103, 103, 115, 115, 121, 135, 137, 137, 139, 147, 147, 149, 167, 170, 170, 180, 180, 180, 194, 194, 200, 208, 208, 210, 210, 224, 224, 231, 232, 233, 233, 238, 238, 245, 251, 278, 278, 289, 289, 290, 294, 305, 316, 316, 317, 319, 319, 394, 396, 494, 494, 511, 511, 555, 569], "ζ = 1/4*": [36, 39, 61, 63, 71, 73, 74, 75, 78, 79, 83, 85, 91, 92, 93, 95, 96, 108, 111, 114, 116, 122, 129, 131, 136, 139, 141, 143, 160, 164, 175, 176, 177, 178, 181, 184, 188, 197, 199, 212, 213, 224, 224, 226, 230, 231, 240, 242, 244, 244, 245, 250, 281, 282, 289, 289, 290, 292, 301, 309, 314, 317, 317, 317, 397, 399, 497, 497, 509, 509, 560, 569], "ζ = 1/2": [61, 61, 67, 67, 75, 75, 76, 76, 78, 78, 95, 95, 99, 99, 100, 100, 100, 100, 113, 113, 113, 113, 124, 124, 133, 133, 139, 139, 171, 171, 175, 175, 177, 177, 180, 180, 196, 196, 202, 202, 227, 227, 230, 230, 232, 232, 245, 245, 246, 246, 248, 248, 286, 286, 287, 287, 288, 288, 301, 301, 313, 313, 316, 316, 400, 400, 504, 504, 504, 504, 567, 567]}}, "density_of_states": {"bin_width_cm-1": 40, "percent_of_modes": [1, 12, 17, 10, 13, 13, 9, 14, 0, 2, 0, 0, 6, 1, 2]}, "mean_frequency_cm-1": 211, "mean_frequency_by_element_cm-1": {"Ag": 114, "Sm": 102, "Si": 394, "S": 246}, "debye_temperature_of_the_mean_frequency_K": 406, "widest_gap_cm-1": 94, "branch_groups": [{"branches": 52, "range_cm-1": [0, 261], "kinetic_energy_percent": {"S": 52, "Sm": 34, "Ag": 10}}, {"branches": 12, "range_cm-1": [272, 320], "kinetic_energy_percent": {"S": 91}}, {"branches": 2, "range_cm-1": [394, 400], "kinetic_energy_percent": {"S": 99}}, {"branches": 4, "range_cm-1": [494, 516], "kinetic_energy_percent": {"Si": 61, "S": 38}}, {"branches": 2, "range_cm-1": [550, 569], "kinetic_energy_percent": {"Si": 63, "S": 37}}], "zero_point_energy_meV_per_atom": 39.3, "vibrational_free_energy_meV_per_atom": {"50 K": 39, "100 K": 35, "200 K": 19, "298 K": -8, "600 K": -132, "1000 K": -354}, "vibrational_entropy_J_per_K_mol_atoms": {"50 K": 3.2, "100 K": 10.0, "200 K": 21.9, "298 K": 30.4, "600 K": 46.8, "1000 K": 59.4}, "isochoric_heat_capacity_J_per_K_mol_atoms": {"50 K": 6.3, "100 K": 13.6, "200 K": 20.1, "298 K": 22.4, "600 K": 24.2, "1000 K": 24.7}, "isochoric_specific_heat_at_298_K_J_per_g_K": 0.332, "mean_on_site_force_constant_N_per_m": {"Ag": 113, "Sm": 109, "Si": 305, "S": 133}, "rms_displacement_along_one_axis_at_298_K_Å": {"Ag": 0.105, "Sm": 0.086, "Si": 0.08, "S": 0.088}, "rms_displacement_along_one_axis_at_0_K_Å": {"Ag": 0.042, "Sm": 0.036, "Si": 0.047, "S": 0.051}, "rms_displacement_by_axis_at_298_K_Å": {"Ag": {"c": 0.123, "perpendicular to c": 0.095}, "Sm": {"c": 0.085, "perpendicular to c": 0.086}, "Si": {"c": 0.073, "perpendicular to c": 0.084}, "S": {"c": 0.087, "perpendicular to c": 0.089}}}, "ground_state": {"method": "r²SCAN", "program": "our DFT code", "energy_above_hull_meV_per_atom": 0, "magnetic_order_without_4f_moments": "none"}, "notes_on_the_results": {"notes": ["The zone's boundary is listed only where a wave doubles the cell. The softest mode there has 92% of its kinetic energy on Ag, and moves the atoms mostly along c. Ag moves furthest."]}, "run_times": {"this_property": ["Our DFT code, r²SCAN single point (24 atoms, 72 k-points): 51 s on 4 vCPUs (AMD EPYC).", "Our DFT code, r²SCAN single point, 108 runs: from 24 s (24 atoms, 72 k-points) to 1.7 min (48 atoms, 36 k-points) on 16 vCPUs (AMD EPYC), summing to 2.0 h.", "Our DFT code, r²SCAN DFPT permittivity and Born charges with their ground state (24 atoms, 45 k-points, 288-point k-mesh for the field's response in a reduced basis): 8.4 min on 16 vCPUs (AMD EPYC).", "phonopy, phonon spectrum and thermal properties from given force constants (24 atoms): 5 s on 4 vCPUs (AMD EPYC).", "phonopy, phonon density of states from given force constants (24 atoms): 3 s on 4 vCPUs (AMD EPYC).", "phonopy, phonon dispersion from given force constants (24 atoms): 2 s on 4 vCPUs (AMD EPYC).", "Together these used 34 vCPU-hours."]}}